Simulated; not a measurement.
{"formula": "DyZnPO", "space_group": "R-3m", "property": "large polarons", "method": {"name": "r²SCAN, by Fröhlich's model and Feynman's solution of it, from the band masses, the Born charges and the vibrations at Γ", "program": "our DFT code", "known_error": "In our tests on six simple semiconductors and halides, the electrons' coupling lay within 20% of the value that follows from measurements in five (listed by Devreese, arXiv:cond-mat/0004497) and was half of it in CuCl (whose measured phonon we took from memory), and holes, edges of d or f bands and compounds of Pb, Bi or Po weren't tested; none of those tests used our PAW files with 4f in the core."}, "notes": ["With 4f held in the core, the band edges are those of the other electrons, and the real crystal may have a 4f level between them.", "Masses are in electron masses, at the polar phonons' energy from each band edge, and α is the Fröhlich coupling. The model leaves out short-range forces, which can trap a carrier whatever its α.", "Here k is in the reciprocal vectors of the cell that is given.", "The remaining notes are on the crystal's structure and ground state.", "Dy is calculated as trivalent, with its 4f electrons held in the core, so their moment and levels are left out. Its PAW file is pslibrary's, regenerated with an added f projector that was set by agreement with VASP.", "The gap in r²SCAN is typically 20 to 30% too narrow, by our tests."], "caution": "Some of these results are doubtful; see the notes after them.", "values": {"electron_frohlich_coupling": null, "electron_polaron_binding_meV": null, "electron_polaron_mass_m_e": null, "hole_frohlich_coupling": 0.94, "hole_polaron_binding_meV": 47, "hole_polaron_mass_m_e": 0.54, "mean_longitudinal_polar_phonon_meV": 48}, "structure": {"cell": {"a": 3.869, "c": 30.236}, "sites": [["Dy", "6c", 0, 0, 0.1203], ["Zn", "6c", 0, 0, 0.3037], ["P", "6c", 0, 0, 0.3879], ["O", "6c", 0, 0, 0.1945]], "relaxed_in": "r²SCAN", "starting_structure": "a calculated one from the Materials Project"}, "ground_state": {"method": "r²SCAN", "program": "our DFT code", "energy_above_hull_meV_per_atom": 0, "magnetic_order_without_4f_moments": "none"}, "notes_on_the_results": {"notes": ["ε∞ is 7.68 and ε₀ is 17.5, and 1/ε∞ − 1/ε₀, as a mean over directions, is 0.0728. The longitudinal polar modes that screen most lie between 34 and 68 meV.", "Electrons, at Γ: the conductivity mass is 0.41, and α uses ⟨√m⟩² = 0.42. Summed over the polar modes, α is 0.80, and with a mean phonon of 48 meV the length √(ħ/2mω) is 13.8 Å. The polaron is bound by 38.9 meV, and its mass is 0.48. None of these numbers for the electrons counts as a value, since in r²SCAN another valley at a point near k = (0.3, 0.3, 0.03), or a flat stretch of the band, lies within 0.05 eV of their edge, and the model leaves that out.", "Holes, at the zone-boundary point k = (0, 0, 1.5): the conductivity mass is 0.45, and α uses ⟨√m⟩² = 0.55, over 2 bands. Summed over the polar modes, α is 0.94, and with a mean phonon of 49 meV the length √(ħ/2mω) is 11.9 Å. The polaron is bound by 46.7 meV, and its mass is 0.54. With the band's anisotropy, the coupling is taken to add to the polaron's mass as α = 1.09 would in a round band. By direction and band, the masses run from about 0.16 to 2.8 or more, so one mass stands for them only roughly.", "The remaining notes are on the crystal's structure and ground state.", "Learned potentials relaxed some other structures of this formula and put them higher, and DFT didn't calculate them, so one may still be lower."]}, "run_times": {"this_property": ["Our DFT code, r²SCAN DFPT Γ-point phonons, permittivity and Born charges with their ground state (8 atoms, 121 k-points, 864-point k-mesh for the field's response in a reduced basis, 2,560-point k-mesh for the sum of the electric susceptibility): 7.1 min on 16 vCPUs (Intel Xeon).", "Our DFT code, r²SCAN single point with band energies, 5 runs (8 atoms, 100 k-points): from 4 s (bands at 5 k-points) to 9 s (bands at 56 k-points) on 4 vCPUs, summing to 34 s.", "Together these used 1.9 vCPU-hours."]}}